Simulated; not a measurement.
{"formula": "Y3RuBr3", "space_group": "P2_1/m", "property": "electric field gradients and quadrupole couplings", "method": {"name": "r²SCAN+rVV10", "program": "dft", "known_error": "In our tests on 74 crystals, 83 quadrupole couplings of various elements lay typically 10% from the measured ones, and within 25% four times in five, though small ones can be far off."}, "notes": ["The gradients are for atoms at rest. Vzz is the tensor's principal value of largest size. A coupling is the size of eQVzz/h, for the isotope's tabulated quadrupole moment Q (Stone, IAEA, INDC(NDS)-0833, 2021). A site's number counts its element's sites in the structure's order."], "caution": "Some of these results are doubtful; see the notes after them.", "structure": {"cell": {"a": 8.308, "b": 4.052, "c": 11.71, "beta": 93.35}, "sites": [["Y", "2e", 0.1084, 0.25, 0.3334], ["Y", "2e", 0.1428, 0.25, 0.862], ["Y", "2e", 0.7248, 0.25, 0.8902], ["Ru", "2e", 0.056, 0.25, 0.0985], ["Br", "2e", 0.1366, 0.25, 0.6008], ["Br", "2e", 0.5683, 0.25, 0.133], ["Br", "2e", 0.6452, 0.25, 0.6326]], "relaxed_in": "r²SCAN+rVV10", "starting_structure": "a calculated one from the Alexandria database"}, "values": {"sites": {"Y1": {"Vzz_1e21_V_per_m2": -7.25, "asymmetry": 0.16}, "Y2": {"Vzz_1e21_V_per_m2": -1.55, "asymmetry": 0.4}, "Y3": {"Vzz_1e21_V_per_m2": 3.55, "asymmetry": 0.48}, "Ru": {"Vzz_1e21_V_per_m2": -16.1, "asymmetry": 0.2, "isotope": "101Ru", "quadrupole_coupling_size_MHz": 179, "highest_NQR_line_MHz": 53.3}, "Br1": {"Vzz_1e21_V_per_m2": 4.86, "asymmetry": 0.26, "Vzz_axis": "at 57° to its shortest bond (to Y)", "isotope": "79Br", "quadrupole_coupling_size_MHz": 36.2, "highest_NQR_line_MHz": 18.3}, "Br2": {"Vzz_1e21_V_per_m2": -6.41, "asymmetry": 0.12, "Vzz_axis": "at 83° to its shortest bond (to Y)", "isotope": "79Br", "quadrupole_coupling_size_MHz": 47.9, "highest_NQR_line_MHz": 24.0}, "Br3": {"Vzz_1e21_V_per_m2": -3.71, "asymmetry": 0.57, "Vzz_axis": "at 80° to its shortest bond (to Y)", "isotope": "79Br", "quadrupole_coupling_size_MHz": 27.7, "highest_NQR_line_MHz": 14.6}}}, "ground_state": {"method": "r²SCAN+rVV10", "program": "dft", "energy_above_hull_meV_per_atom": 7, "magnetic_order": "none"}, "notes_on_the_results": {"notes": ["By Löwdin's projections, Br1's p orbital along the axis of Vzz holds 1.77 electrons, and the two across it 1.82 each on average; Br2's p orbital along the axis of Vzz holds 1.86 electrons, and the two across it 1.79 each on average; Br3's p orbital along the axis of Vzz holds 1.83 electrons, and the two across it 1.78 each on average. These counts move charge from anions to cations, so they compare only between sites with like neighbours, and to about 0.03 electron. In our tests an imbalance of under 0.2 electron followed the gradient poorly.", "At Y1, Y2, Y3 and Ru, a coarser mesh of k-points may change the gradient by up to a quarter, or by 0.04 × 10²¹ V/m² where it is small.", "The remaining notes are on the crystal's structure and ground state.", "Learned potentials relaxed some other structures of this formula and put them higher, and DFT didn't calculate them, so one may still be lower."]}, "run_times": {"this_property": ["r²SCAN+rVV10 single point with electric field gradients, 2 runs (14 atoms): 22 s (216 k-points) and 35 s (520 k-points) on 16 vCPUs (Intel Xeon).", "r²SCAN+rVV10 single point (14 atoms, 216 k-points): 33 s on 16 vCPUs (Intel Xeon).", "Together these used 24 vCPU-minutes."]}}